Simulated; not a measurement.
{"formula": "Rb2SrP2O7", "space_group": "C2/c", "property": "spin–orbit splittings at the band edges", "method": {"name": "r²SCAN with spin–orbit coupling", "program": "dft", "known_error": "In our tests on 11 semiconductors with no atom heavier than tellurium, r²SCAN's split-off energies were typically 5% under the measured ones (in Carrier and Wei, arXiv:cond-mat/0403409), while its gaps are usually too narrow, and its spin splittings have had only one test against measurement (Sakano et al., arXiv:1205.3005)."}, "notes": ["The bands, and so the gap, were made self-consistent with spin–orbit coupling, with no atom moved.", "The crystal has an inversion, which with time reversal keeps every level twofold, so no band's spins are split.", "The remaining notes are on the crystal's structure and ground state.", "The gap in r²SCAN is typically 20 to 30% too narrow, by our tests."], "values": {"r²SCAN_gap_without_the_coupling_eV": 5.53, "r²SCAN_gap_with_the_coupling_eV": 5.53, "valence_top_at": "Γ", "conduction_bottom_at": "Γ", "valence_spin_splitting_meV": 0, "valence_spin_splitting_coefficient_α_eV_Å": 0, "conduction_spin_splitting_meV": 0, "conduction_spin_splitting_coefficient_α_eV_Å": 0}, "structure": {"cell": {"a": 10.293, "b": 5.884, "c": 13.477, "beta": 107.02}, "sites": [["Rb", "8f", 0.149, 0.2182, 0.6664], ["Sr", "4c", 0.25, 0.25, 0], ["P", "8f", 0.0268, 0.2743, 0.3648], ["O", "4e", 0, 0.1575, 0.25], ["O", "8f", 0.1007, 0.5023, 0.8643], ["O", "8f", 0.115, 0.3058, 0.1234], ["O", "8f", 0.1103, 0.0943, 0.4357]], "relaxed_in": "r²SCAN", "starting_structure": "a measured one from the Crystallography Open Database"}, "ground_state": {"method": "r²SCAN", "program": "dft", "energy_above_hull_meV_per_atom": 0, "magnetic_order": "none"}, "notes_on_the_results": {"notes": ["Without the coupling, neither edge is a threefold level that lies clear of the other bands, so no split-off energy is given."]}, "run_times": {"this_property": ["r²SCAN+SOC single point with band energies (24 atoms, 30 k-points, with a search for the band edges over many further k-points): 39 s on 16 vCPUs (AMD EPYC)."]}}